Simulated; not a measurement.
{"formula": "ZnTe", "space_group": "F-43m", "property": "point defect", "of": {"defect": "Li on Zn's site"}, "method": {"name": "HSE06 supercell at one k-point, with the atoms held where r²SCAN+rVV10 left them after a search in PBEsol, and corrected for its size", "program": "VASP 6.6.1, with our DFT code for the band gap and the permittivities, and pydefect 0.10.1 for the correction", "known_error": "Only two deep acceptors' levels were checked, which were 0.06 and 0.13 eV deeper than measured."}, "notes": ["Charges from +1 to −1 were calculated, in a supercell of 54 atoms whose images lie 12.9 Å apart. There, at one mean-value k-point, away from Γ, VASP relaxed six defect structures with PBEsol, and then, with r²SCAN+rVV10, the best at each charge that the defect held. A relaxation stops, often at its first step in the second functional, once it is predicted to gain under 4 meV more in the first or 8 meV in the second, and that gain is counted. One that runs out of steps may have up to 50 meV left. The size correction (after Kumagai and Oba) uses a static permittivity of 10.3.", "Only the nearest neighbours are listed, so longer bonds may be left out.", "A shallow level's depth isn't the hybrid's own, since the model takes its mass and permittivity from the study in r²SCAN.", "The remaining notes are on the crystal's structure and ground state.", "The gap in r²SCAN+rVV10 is typically 20 to 30% too narrow, by our tests.", "With spin–orbit coupling a gap in r²SCAN+rVV10 is usually too narrow, so it needn't be nearer the real one than the gap without."], "caution": "Some of these results are doubtful; see the notes after them.", "structure": {"cell": {"a": 6.082}, "sites": [["Zn", "4a", 0, 0, 0], ["Te", "4c", 0.25, 0.25, 0.25]], "relaxed_in": "r²SCAN+rVV10", "starting_structure": "a calculated one from the Materials Project"}, "values": {"host_band_gap_eV": 2.32, "stable_charges": [0, -1], "transition_levels": [{"charges": "0/-1", "above_valence_band_eV": 0.07, "below_conduction_band_eV": 2.25, "kind": "shallow acceptor"}]}, "measured": ["Measured on ZnTe (F-43m): defect level above the valence band 60.5 meV (for Li, acceptor).", "Measured on ZnTe (F-43m): defect level above the valence band 58 meV (for Li, acceptor, cation site).", "Measured on ZnTe (F-43m): defect level above the valence band 0.061 eV (for Li, acceptor, Zn site)."], "ground_state": {"method": "r²SCAN+rVV10", "program": "our DFT code", "energy_above_hull_meV_per_atom": 0, "magnetic_order": "none"}, "notes_on_the_results": {"notes": ["VASP then ran HSE06 on two of the defect's structures and on the perfect cell, with the atoms held. Those are the states that were stable in r²SCAN or might become so, and the hybrid hasn't tested any other charge. The valence-band top is the perfect cell's highest level, moved by r²SCAN's step from its k-point to the true top, and the gap of 2.3 eV is HSE06's by our DFT code. These values leave out spin–orbit coupling, which narrows the ground state's gap by 0.28 eV.", "As the Fermi level rises through the gap, the defect's charge goes from 0 to −1. (0/−1) is shallow: no deeper state of its hole was found, and a hydrogen-like model with a calculated band mass of 0.53 free-electron masses binds it by roughly 0.068 eV. No positive state was found to be stable in the gap.", "Counting from the valence-band top, the study from r²SCAN+rVV10's energies, in the same gap, has (0/−1) shallow, about 0.068 eV from the valence-band top by a hydrogen-like model.", "At a charge of −1, it has 4 Te at 2.64 Å, where Zn had 4 Te at 2.63 Å.", "In HSE06 some of the charge is in a band at a charge of 0, so that state is left out.", "These further numbers aren't settled. A state at a charge of 0 isn't counted, since some of the charge is in a band. If it is counted, then by HSE06's own states, at 0 and −1, (0/−1) lies 0.21 eV above the valence-band top. The energy of so spread a hole depends on the cell. At its one k-point, the perfect crystal's highest filled level lies 0.08 eV below the valence-band top, and the hole gains up to 0.09 eV by exchange with itself.", "The remaining notes are on the crystal's structure and ground state.", "The crystal's relaxation began in space group P3_1 with 6 atoms in the primitive cell, and ended within 0.03 Å of the higher symmetry of space group F-43m."]}, "run_times": {"this_property": ["Our DFT code, r²SCAN single point, 2 runs (2 atoms): 4 s (6×6×6 k-mesh) and 6 s (9×9×9 k-mesh) on 4 vCPUs.", "Our DFT code, r²SCAN single point with band energies, 3 runs (2 atoms): from 5 s (7×7×7 k-mesh, bands at 4 k-points) to 7 s (6×6×6 k-mesh, bands at 45 k-points) on 4 vCPUs (AMD EPYC), summing to 18 s.", "Our DFT code, HSE06 single point with band energies (2 atoms, 6×6×6 k-mesh, bands at 3 k-points): 13 s on 16 vCPUs (AMD EPYC).", "Our DFT code, r²SCAN DFPT Γ-point phonons, permittivity and Born charges with their ground state (2 atoms, 7×7×7 k-mesh, further k-points of its own for the field's response): 16 s on 4 vCPUs (AMD EPYC).", "pydefect, finite-size charge corrections, 6 runs: 2 to 3 s each on 4 vCPUs, summing to 13 s.", "Its runs, timed or not, include those on the perfect crystal, and the semilocal search for the defect's structures."]}}